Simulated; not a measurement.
{"formula": "RbAg3HfSe4", "space_group": "P-43m", "property": "spin–orbit splittings at the band edges", "method": {"name": "r²SCAN with spin–orbit coupling", "program": "dft", "known_error": "In our tests on 11 semiconductors with no atom heavier than tellurium, r²SCAN's split-off energies were typically 5% under the measured ones (in Carrier and Wei, arXiv:cond-mat/0403409), while its gaps are usually too narrow, and its spin splittings have had only one test against measurement (Sakano et al., arXiv:1205.3005)."}, "notes": ["The bands, and so the gap, were made self-consistent with spin–orbit coupling, with no atom moved.", "The remaining notes are on the crystal's structure and ground state.", "r²SCAN+rVV10 puts Cu's and Ag's filled d levels too high, so such a compound's gap is typically 0.6 to 1.1 eV too narrow, and can close."], "structure": {"cell": {"a": 6.51}, "sites": [["Rb", "1a", 0, 0, 0], ["Ag", "3c", 0, 0.5, 0.5], ["Hf", "1b", 0.5, 0.5, 0.5], ["Se", "4e", 0.2782, 0.2782, 0.2782]], "relaxed_in": "r²SCAN+rVV10", "starting_structure": "a calculated one from the Open Quantum Materials Database"}, "values": {"r²SCAN_gap_without_the_coupling_eV": 1.51, "r²SCAN_gap_with_the_coupling_eV": 1.49, "valence_top_at": "R", "conduction_bottom_at": "Γ", "valence_split_off_energy_eV": 0.053, "valence_spin_splitting_meV": 0, "conduction_spin_splitting_meV": 0, "conduction_spin_splitting_coefficient_α_eV_Å": "under 0.05"}, "ground_state": {"method": "r²SCAN+rVV10", "program": "dft", "energy_above_hull_meV_per_atom": 97, "magnetic_order": "none"}, "notes_on_the_results": {"notes": ["Without the coupling, the valence edge at R is a threefold level. With it, the edge there is fourfold, counting spins, and a twofold level lies 53 meV lower, which is the split-off energy.", "Without the coupling, the conduction edge isn't a threefold level that lies clear of the other bands, so it gets no split-off energy.", "Spins at the valence edge: the band's two branches lie within 1 meV of each other. At R the level is fourfold, or nearly, so no one linear coefficient describes it.", "Spins at the conduction edge: the band's two branches lie within 1 meV of each other. Near Γ they have no splitting that is linear in k, or one with a coefficient under 0.05 eV Å."]}, "run_times": {"this_property": ["r²SCAN single point, 2 runs (9 atoms): 14 s (32 k-points) and 17 s (128 k-points) on 4 vCPUs (Intel Xeon).", "r²SCAN single point with band energies, 2 runs (9 atoms, 32 k-points): 9 s (bands at 4 k-points) and 14 s (bands at 19 k-points) on 4 vCPUs (Intel Xeon).", "r²SCAN+SOC single point with band energies (9 atoms, 32 k-points, with a search for the band edges over many further k-points): 40 s on 16 vCPUs (Intel Xeon).", "Together these used 14 vCPU-minutes."]}}